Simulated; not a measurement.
{"formula": "Ag8Sb5As3S16", "space_group": "P1", "property": "band gap under pressure", "method": {"name": "r²SCAN, from cells of slightly less and more volume with the shape and atoms relaxed, at 0 K", "program": "dft", "known_error": "In our tests of r²SCAN on nine mostly stiff crystals without moments, the gap's dE/d ln V was on average 1.0 eV from the measured one and its dE/dP 7 meV per GPa, though a soft crystal's error per GPa can be many times that."}, "notes": ["The slopes leave out spin–orbit coupling, which can change them.", "The remaining notes are on the crystal's structure and ground state.", "r²SCAN puts Cu's and Ag's filled d levels too high, so such a compound's gap is typically 0.6 to 1.1 eV too narrow, and can close."], "values": {"gap_slope_with_pressure_meV_per_GPa": -58.7, "gap_slope_with_log_volume_eV": 2.36, "least_direct_gap_slope_with_log_volume_eV": 2.13, "hydrostatic_bulk_modulus_GPa": 40.1}, "structure": {"cell": {"a": 5.925, "b": 8.681, "c": 13.781, "alpha": 96.22, "beta": 90.15, "gamma": 89.97}, "sites": [["Ag", "1a", 0, 0, 0], ["Ag", "1a", -0.0027, 0.5038, 0.4989], ["Ag", "1a", 0.0172, 0.0853, 0.6337], ["Ag", "1a", 0.4781, 0.0478, 0.7826], ["Ag", "1a", 0.4936, 0.1515, 0.4161], ["Ag", "1a", 0.4974, 0.6488, 0.9172], ["Ag", "1a", 0.5156, 0.5546, 0.2809], ["Ag", "1a", 0.9772, 0.5914, 0.1328], ["Sb", "1a", 0.0293, 0.8597, 0.349], ["Sb", "1a", 0.4705, 0.2886, 0.067], ["Sb", "1a", 0.52, 0.4036, 0.6672], ["Sb", "1a", 0.533, 0.789, 0.5579], ["Sb", "1a", 0.9651, 0.353, 0.8495], ["As", "1a", 0.009, 0.2482, 0.2551], ["As", "1a", 0.4857, 0.8982, 0.1586], ["As", "1a", 0.9848, 0.7446, 0.7561], ["S", "1a", 0.0523, 0.1457, 0.4016], ["S", "1a", 0.0843, 0.4948, 0.3134], ["S", "1a", 0.1078, 0.3803, 0.6563], ["S", "1a", 0.118, 0.8229, 0.5335], ["S", "1a", 0.3683, 0.7568, 0.7598], ["S", "1a", 0.3762, 0.3156, 0.8785], ["S", "1a", 0.4082, 0.6517, 0.0997], ["S", "1a", 0.4409, 0.003, 0.0134], ["S", "1a", 0.5532, 0.5035, 0.505], ["S", "1a", 0.5856, 0.1355, 0.5982], ["S", "1a", 0.6163, 0.824, 0.3759], ["S", "1a", 0.6241, 0.2621, 0.259], ["S", "1a", 0.8693, 0.883, 0.1542], ["S", "1a", 0.8796, 0.3242, 0.0372], ["S", "1a", 0.9096, 0.9909, 0.8161], ["S", "1a", 0.9386, 0.6391, 0.9012]], "relaxed_in": "r²SCAN", "starting_structure": "a calculated one from the Materials Project"}, "ground_state": {"method": "r²SCAN", "program": "dft", "energy_above_hull_meV_per_atom": 11, "band_gap_eV": 1.29, "band_gap_with_spin_orbit_eV": 1.26, "magnetic_order": "none"}, "notes_on_the_results": {"notes": ["With 2% less and more volume (steps of 0.02 in ln V), and the shape and atoms relaxed, the pressure changes by +0.85 and −0.75 GPa, which is a bulk modulus of 40.1 GPa. Each 1% of volume changes a by 0.42%, b by 0.27% and c by 0.28%, and the angles too.", "The r²SCAN gap changes by −48 meV when squeezed and by +46 meV when stretched, so dE/d ln V is 2.36 eV and dE/dP is −58.7 meV per GPa.", "The least direct gap changes by −43 meV when squeezed and by +42 meV when stretched, so its dE/d ln V is 2.13 eV and its dE/dP is −53.0 meV per GPa."]}, "run_times": {"this_property": ["r²SCAN relaxation in a fixed cell, 9 runs (32 atoms, 64 k-points): from 81 s (5 steps) to 12 min (6 steps) on 16 vCPUs, summing to 45 min.", "r²SCAN single point with band energies, 3 runs (32 atoms, 18 k-points, bands at 49 k-points): 35 to 62 s each on 16 vCPUs, summing to 2.2 min.", "Together these used 13 vCPU-hours."]}}